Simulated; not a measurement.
{"formula": "Ca3Au2Sn2", "space_group": "C2/m", "property": "orbital make-up of the electronic states", "method": {"name": "r²SCAN, with Löwdin's projections of the states", "program": "our DFT code", "known_error": "In our tests on 61 crystals, our DFT code and VASP agreed within 0.05 eV on a centre and 1 point on a share nine times in ten, but another choice of orbitals often changes a share by 10 to 60% of itself, and typically moves a centre by 0.1 eV, or by 0.3 for an early metal's d and 0.7 for a metal's p."}, "notes": ["Our DFT code projects the states on free atoms' orbitals, made orthogonal by Löwdin's method, and our own script averages over energy, so counts and shares are approximate.", "A shell's centre is the mean energy of the middle 80% of its filled states, over all its element's atoms, and its marks are the means around their 10% and 90% points. Its count includes its share of the bonds, so a formally empty shell has one too.", "Energies are from the Fermi level, and states are counted down to −12 eV, or −17 for Sn 5s and Sn 5p. A shell may have gaps between its marks, so its centre is a mean and needn't be a level. Weight in a distant band can pull a mark far out, and the centre too.", "Densities of states are of both spins, and are converged to about 5%, except beside narrow peaks and in dips. Those at the Fermi level are averaged over about 0.1 eV, so beside a steep edge they take in its tail.", "The rest of the states lies in shells that aren't named, such as most elements' outer s, or in no orbital, as between the atoms. Most metals' empty p shells aren't projected on, so their neighbours' counts and shares take in part of that weight.", "The empty d shell of Ca is projected on for the shares, and not for the counts.", "The d shell of Ca is wide enough to take in part of the neighbours' states, so its weight at the Fermi level can be too high.", "These states are calculated without spin–orbit coupling, which would split Au 5d and Sn 5p."], "structure": {"cell": {"a": 11.4, "b": 4.549, "c": 7.641, "beta": 107.49}, "sites": [["Ca", "2a", 0, 0, 0], ["Ca", "4i", 0.1716, 0, 0.6532], ["Au", "4i", 0.3203, 0, 0.0686], ["Sn", "4i", 0.4542, 0, 0.6575]], "relaxed_in": "r²SCAN", "starting_structure": "a calculated one from the Alexandria database"}, "values": {"filled_shells": {"Au 5d": {"electrons_per_atom": 9.8, "centre_eV": -4.54, "lower_mark_eV": -5.6, "upper_mark_eV": -3.5}, "Sn 5s": {"electrons_per_atom": 1.7, "centre_eV": -7.12, "lower_mark_eV": -8.7, "upper_mark_eV": -3.2}, "Sn 5p": {"electrons_per_atom": 3.7, "centre_eV": -1.84, "lower_mark_eV": -4.8, "upper_mark_eV": -0.4}}, "states_at_the_fermi_level_per_eV_per_atom": 0.3, "mean_states_per_eV_per_atom_in_ranges_from_the_fermi_level": {"−1.5 to 0 eV": 0.52, "−0.3 to 0 eV": 0.39, "0 to 0.3 eV": 0.29, "0 to 1.5 eV": 0.38}, "shares_at_the_fermi_level_percent": {"Sn 5p": 39, "Ca 3d": 34, "Au 5d": 4, "Sn 5s": 2, "the rest": 21}, "states_at_the_fermi_level_per_eV_per_atom_of_its_element": {"Ca 3d": 0.24, "Au 5d": 0.042, "Sn 5s": 0.016, "Sn 5p": 0.42}}, "ground_state": {"method": "r²SCAN", "program": "our DFT code", "energy_above_hull_meV_per_atom": 40, "magnetic_order": "none"}, "notes_on_the_results": {"notes": ["Within 1.5 eV of the Fermi level the density of states, per eV and atom and averaged over about 0.1 eV, is highest (0.63) at −0.55 eV. It stays above half of that from −1.88 to −0.03 eV, which reaches beyond those 1.5 eV. Within 1.5 eV of the Fermi level it is lowest (0.28) at +0.15 eV."]}, "run_times": {"this_property": ["Our DFT code, r²SCAN single point with density of states, 2 runs (7 atoms, 405 k-points, 2,304-point k-mesh for the density of states): 33 s each on 16 vCPUs (AMD EPYC).", "Of these, the runs added for the analysis of the shells (methods run: r²SCAN) used 8.8 vCPU-minutes.", "Of these, the runs added for the analysis of the Fermi level (methods run: r²SCAN) used 8.8 vCPU-minutes.", "A calculation may also rest on runs that weren't added for it."]}}